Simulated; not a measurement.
{"formula": "RbI", "space_group": "Fm-3m", "property": "the elastic constants, and the bulk, shear and Young's moduli", "method": {"name": "small strains, starting from the crystal as relaxed in optB86b-vdW", "program": "VASP 6.6.1", "run_in": "optB86b-vdW", "as_run": ["VASP strained the relaxed crystal, in optB86b-vdW."], "in_general": "The cell is strained slightly along each independent direction, its atoms are relaxed, and the elastic constants are read from the stresses, in the ground state's own method and magnetic order. The moduli are Hill's means for a dense polycrystal at 0 K. They say how a perfect crystal gives at first, and nothing of when it yields or breaks. Our DFT code, VASP or ABINIT gives the forces and stresses, and our own scripts fit the constants to them. Outside our DFT code they also relax the atoms, and they correct VASP's stress for its cutoff."}, "notes": ["VASP strained the relaxed crystal, in optB86b-vdW."], "caution": "Some of these results are doubtful; see the notes after them.", "values": {"bulk_modulus_in_GPa": 12, "shear_modulus_in_GPa": 6, "Young's_modulus_in_GPa": 15}, "structure": {"cell": {"a": 7.305}, "sites": [["Rb", "4a", 0, 0, 0], ["I", "4b", 0.5, 0.5, 0.5]], "relaxed_in": "optB86b-vdW", "starting_structure": "a measured one from the Crystallography Open Database"}, "notes_on_the_results": {"notes": ["Elastic constants in GPa (atoms relaxed under strains of about 1%): C₁₁ = 31.9, C₁₂ = 2.1, C₄₄ = 2.5.", "A polycrystal, by Hill's mean: bulk modulus 12.0 GPa, shear modulus 5.6 GPa, Young's modulus 14.6 GPa, Poisson's ratio 0.30. The crystal is so anisotropic that the mean is only a rough guide, since Reuss's and Voigt's bounds put the shear modulus between 3.8 and 7.5 GPa."]}, "run_times": {"this_calculation": ["The learned potential PET-OMat, finite-difference Hessian to precondition DFT's relaxation, 2 runs (2 atoms): 1 s each on 4 vCPUs (AMD EPYC).", "VASP, optB86b-vdW relaxation in a fixed cell for the elastic constants, 2 runs (2 atoms, 6×6×6 k-mesh, 1 step): 28 to 32 s each on 16 vCPUs (AMD EPYC).", "Together these used 16 vCPU-minutes."]}}